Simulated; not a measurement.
{"formula": "HfTi4N4", "space_group": "I4/m", "property": "band gap", "method": {"name": "HSE06, without phonons or spin–orbit coupling", "program": "dft", "known_error": "In our tests HSE06 closed several narrow gaps, of up to 0.3 eV, and an optical one of 0.75 eV. A zero can also be false where the real crystal has a lower symmetry."}, "notes": ["The calculation keeps the crystal's symmetry, so it could miss a gap that needs orbitals or charges to order, or atoms to pair."], "values": {"band_gap_eV": 0.0}, "structure": {"cell": {"a": 6.834, "c": 4.221}, "sites": [["Hf", "2a", 0, 0, 0], ["Ti", "8h", 0.1849, 0.3932, 0], ["N", "8h", 0.1027, 0.695, 0]], "relaxed_in": "r²SCAN", "starting_structure": "a calculated one from the Alexandria database"}, "ground_state": {"method": "r²SCAN", "program": "dft", "energy_above_hull_meV_per_atom": 47, "band_gap_eV": 0.0, "band_gap_with_spin_orbit_eV": 0.0, "magnetic_order": "none"}, "run_times": {"this_property": ["HSE06 single point with band energies (9 atoms, 192 k-points, bands at 8 k-points): 94 s on 16 vCPUs (Intel Xeon 6975P-C).", "HSE06 single point (9 atoms, 192 k-points): 22 s on 16 vCPUs (AMD EPYC).", "Together these used 31 vCPU-minutes."]}}